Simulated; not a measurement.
{"formula": "KTl2V3F12", "space_group": "R-3m", "property": "effective masses", "method": {"name": "r²SCAN+U without spin–orbit coupling or phonons, as the bare bands' conductivity masses, averaged over each edge's carriers at 300 K", "program": "The DFT code and BoltzTraP2 26.3.1"}, "notes": ["A carrier's mass is the harmonic mean over directions.", "The distance to the next band is the least at one k-point, among the states within 0.1 eV of the edge.", "A density-of-states mass is that of one band with both spins which would hold as many carriers.", "The moments are held in their order, which a real crystal may have lost at 300 K. Another order, even of nearly the same energy, can halve or double a heavy mass.", "Values are capped at 50 mₑ. A heavier mass is only rough, and the interpolation's noise can make it far too light.", "These masses can depend strongly on the U, and with the same U two codes differed by a quarter in one of our tests. Real carriers in such a crystal may hop as small polarons, which are left out.", "Coordinates of k are in the reciprocal axes of the conventional cell.", "The remaining notes are on the crystal's structure and ground state.", "In our tests on five chlorides and bromides, the gap in r²SCAN with a U was up to 1.5 eV too narrow. We have tested no fluoride, whose gap may be several eV too narrow.", "r²SCAN+U can choose the wrong magnetic order, or give one to a crystal that really has none."], "caution": "Some of these results are doubtful; see the notes after them.", "values": {"electron_mass_mₑ": 7.7, "electron_masses_by_direction_mₑ": {"in the ab plane": 5.5, "along c": 35}, "electron_density_of_states_mass_mₑ": 4.6, "effective_density_of_conduction_states_at_300_K_per_cm3": 2.4e+20, "conduction_bottom_at": "zone-boundary point k = (0, 0, 1.5)", "distance_to_the_next_conduction_band_of_its_spin_eV": 0.18, "distance_to_the_conduction_bottom_of_the_other_spin_eV": 1.33, "hole_mass_mₑ": 6.0, "hole_masses_by_direction_mₑ": {"in the ab plane": 4.2, "along c": "over 50"}, "hole_density_of_states_mass_mₑ": 4.9, "effective_density_of_valence_states_at_300_K_per_cm3": 2.7e+20, "valence_top_at": "near k = (0, 0, 0.75)", "distance_to_the_next_valence_band_of_its_spin_eV": 0.2, "distance_to_the_valence_top_of_the_other_spin_eV": 2.27}, "structure": {"cell": {"a": 7.506, "c": 17.456}, "sites": [["K", "3a", 0, 0, 0], ["Tl", "6c", 0, 0, 0.3769], ["V", "9d", 0.5, 0, 0.5], ["F", "18h", 0.1244, 0.8756, 0.1498], ["F", "18h", 0.1418, 0.8582, 0.7269]], "relaxed_in": "r²SCAN+U (U = 1 eV on V)", "starting_structure": "a calculated one from the Alexandria database"}, "ground_state": {"method": "r²SCAN+U", "program": "dft", "energy_above_hull_meV_per_atom": 5, "magnetic_order": "ferromagnetic", "kind_of_order_is_decided_in_this_method": false}, "notes_on_the_results": {"notes": ["Holes, whose edge lies at a point near k = (0, 0, 0.75): 4.18 mₑ in the ab plane and 52 along c, with a harmonic mean of 6.03. Their density-of-states mass, that of one band with both spins which would hold as many carriers as all their valleys do, is 4.85 mₑ. At the edge's own wavevector, the next band of its spin lies 0.37 eV lower. Among the states within 0.1 eV of the edge, that vertical distance falls to about 0.20 eV. The other spin's edge lies about 2.27 eV lower.", "The gap of these bands, 1.30 eV, is well under HSE06's, 3.11, but HSE06 can overstate the gaps of such compounds, so either may be the nearer.", "The remaining notes are on the crystal's structure and ground state.", "The magnetic order is undecided, since the lowest states are too close to rank with confidence."], "on_the_method": {"known_error": "We have no test on magnets or on bands as narrow as its electrons' and holes', whose masses depend strongly on the functional and the U, and whose real carriers often hop as small polarons."}}, "run_times": {"this_property": ["r²SCAN+U single point with band energies, 5 runs (18 atoms, 196 k-points, spin-polarised): from 9 s (bands at 1 k-point) to 1.8 min (bands at 320 k-points) on 16 vCPUs (Intel Xeon), summing to 4.4 min.", "BoltzTraP2, band interpolation and Boltzmann transport (18 atoms, 7 bands, 158 irreducible k-points): 4 s on 4 vCPUs (AMD EPYC).", "Together these used 71 vCPU-minutes."]}}